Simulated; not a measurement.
{"material": "amorphous Zn₀.₈Ta₀.₂O₁.₃ on monolayer WS₂", "family": "amorphous insulators on monolayer channels", "design": {"channel": "WS2", "host": "Zn", "guest": "Ta", "share": 0.2, "nitrogen": 0}, "what": "band alignment of amorphous Zn₀.₈Ta₀.₂O₁.₃ and monolayer WS₂, as the mean of 16 stacks", "method": "A stack is periodic, with one perfect trigonal prismatic sheet of 12 formula units between the two faces of a film of the insulator. The film was melted and quenched alone by the learned potential PET-MAD, with every mass set to 25 u, and four hydrogens on each face, which extra anions balance (two H₂O in an oxide). Restraints kept it within 21 Å, the anions apart, and each hydrogen on an anion near its face. That potential, with D3's dispersion, laid the sheet on the film and set the stack's height. Then r²SCAN+rVV10 relaxed its atoms for up to about eight steps at Γ, and r²SCAN at one other k-point lined up the sheet and the film's middle by the potentials at their atoms. The insulator's edges are medians over 6 cells of the glass alone, which PET-MAD quenched and r²SCAN relaxed. They are from PBE0 with 1/ε∞ of exact exchange, in one snapshot of PET-MAD's zero-point and 300 K vibrations. The sheet is cut from the 2H crystal, as r²SCAN+rVV10 relaxes that. Its edges are the free sheet's in HSE06, each moved as spin–orbit coupling moves r²SCAN's. The code is our DFT code, but for the crystal, the spin–orbit shifts and the glass's ε∞, which are VASP's. The optical permittivity is from r²SCAN in VASP.", "check_against_measurements": {"summary": "This method failed its check, against 20 barriers for holes by photoemission on MoS₂ and WS₂ of one or more layers. A change of insulator was 1.31 eV off (root mean square), where 0.5 was allowed and predicting no change gives 1.28. The values were 1.0 eV off, and the worst, one each of TiO₂ and ZnO, 2.5 eV. Three changes of channel on silica were 0.95 eV off, against 0.57. Six conduction edges by internal photoemission were from 0.4 eV too low to 1.4 eV too high. These figures are from before hydrogen was tethered to the anions in the melt. The channel's gap, which the barrier for electrons subtracts, is unchecked, as are the density, the permittivity and the bonds.", "properties": {}}, "caveats": ["The barriers rest on the dipoles of the film's faces, which the potential and the assumed amount of hydrogen set, and the standard errors leave that out. The potential feels no long-range field, and nothing keeps a film unpolarised. So a stack's barriers are for the film's middle, between faces whose own can differ by 2 eV. An insulator that is grown on a sheet may meet it quite differently, and its screening of the sheet's gap isn't included.", "A stack has a gap if r²SCAN gives it over 0.3 eV at its one k-point. The others are averaged in, and the mean is unsound if they are the majority.", "By our own rule, a cell is partly crystallised if its cations' strongest Bragg peak is over half a perfect crystal's. Glassy ones have 0.15 to 0.4 of it, and some lie between.", "The hybrid's gaps of these glasses can miss those of real films by about 2 eV either way. Silica's is 9.9 eV against a measured 8.9 (Afanas'ev and Stesmans, 2000).", "The quick quench leaves defects in some films, such as molecules of water, or silicon with under four anions."], "percent_of_stacks_with_a_gap": 100.0, "channel_gap_ev": 2.09, "values": {"electron_barrier_ev": 0.797, "hole_barrier_ev": 1.379, "insulator_gap_ev": 4.266, "density_g_cm3": 6.205, "optical_permittivity": 3.961}, "standard_errors_of_sampling": {"electron_barrier_ev": 0.073, "hole_barrier_ev": 0.074, "insulator_gap_ev": 0.038, "density_g_cm3": 0.057, "optical_permittivity": 0.039}, "standard_deviation_between_stacks_ev": 0.276, "with_the_glass_edges_from": {"r2scan": {"electron_barrier_ev": 0.12, "hole_barrier_ev": 0.204}, "hse06": {"electron_barrier_ev": 0.521, "hole_barrier_ev": 1.037}, "dielectric_dependent_pbe0_at_rest": {"electron_barrier_ev": 0.875, "hole_barrier_ev": 1.454}}, "partly_crystallised_but_counted_with_the_rest": {"stacks": "0 of 16", "cells_of_the_glass": "0 of 6"}, "estimate_for_four_sheets": {"how": "No such stack was calculated. Four free sheets' edges are placed by the potentials at their outermost sheet's atoms, in the monolayer's line-up. They are from a 6×6 k-mesh, which can widen the gap by about 0.1 eV.", "electron_barrier_ev": 0.832, "hole_barrier_ev": 1.76, "channel_gap_ev": 1.674}, "definitions": "The barrier for holes is the channel's valence edge less the insulator's, and that for electrons is the insulator's conduction edge less the channel's. By our own rule, the glass's valence edge passes over one filled level for every 20 anions, which in oxides usually puts it 0.2 to 0.7 eV under the highest, and with nitrogen can put it further. Its conduction edge passes over up to as many empty levels that are spread over fewer than ten atoms.", "run_times": ["r²SCAN and HSE06 on the channel in our DFT code, 2 runs (3 to 12 atoms): 22 to 28 s each on 16 vCPUs (AMD EPYC, Intel Xeon).", "melt, quench and vibrations of the glass with PET-MAD, 6 runs (115 atoms): 2,824 to 3,117 s each on 4 vCPUs (AMD EPYC).", "r²SCAN relaxation of the glass in our DFT code, 6 runs (115 atoms): 147 to 1,244 s each on 16 vCPUs (AMD EPYC, Intel Xeon).", "levels of the glass in our DFT code, once with HSE06 and twice with dielectric-dependent PBE0, 6 runs (115 atoms): 307 to 850 s each on 16 vCPUs (AMD EPYC, Intel Xeon).", "melt and quench of the film with PET-MAD, 16 runs (150 atoms): 2,291 to 3,642 s each on 4 vCPUs (AMD EPYC).", "relaxation of the sheet on the film with PET-MAD and D3, 16 runs (186 atoms): 314 to 884 s each on 4 vCPUs (AMD EPYC, Intel Xeon).", "r²SCAN+rVV10 relaxation of the stack in our DFT code, 16 runs (186 atoms): 72 to 226 s each on 16 vCPUs (AMD EPYC, Intel Xeon)."]}